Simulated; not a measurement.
{"formula": "CsCdVCl6", "space_group": "C2", "property": "altermagnetism and spin splitting", "method": {"name": "r²SCAN+U+rVV10 (U = 1 eV on V)", "program": "dft", "known_error": "Its classing of a given order agreed with a second analysis for all 137 antiferromagnets in our tests, so it is as sure as the calculated order and structure."}, "notes": ["These values belong to the calculated collinear order, which may well not be the real one, and another order would have others.", "The remaining notes are on the crystal's structure and ground state.", "The crystal's structure is within 0.1 Å of space group P312.", "In our tests on five chlorides and bromides, the gap in r²SCAN with a U was up to 1.5 eV too narrow.", "r²SCAN+U+rVV10 can choose the wrong magnetic order, or give one to a crystal that really has none.", "With a U, an order of the d orbitals can distort a crystal far more than it really does."], "caution": "The crystal's structure or ground state is in some doubt; see the notes after the results.", "values": {"is_altermagnet": false, "largest_spin_moment_within_a_sphere_μB": 1.75}, "structure": {"cell": {"a": 6.522, "b": 11.346, "c": 7.663, "beta": 90.17}, "sites": [["Cs", "2a", 0, 0, 0], ["Cd", "2b", 0, 0.3334, 0.5], ["V", "2b", 0, 0.6668, 0.5], ["Cl", "4c", 0.1238, 0.5121, 0.6876], ["Cl", "4c", 0.1635, 0.8075, 0.6851], ["Cl", "4c", 0.2003, 0.176, 0.682]], "relaxed_in": "r²SCAN+U+rVV10 (U = 1 eV on V)", "starting_structure": "a calculated one from the Alexandria database"}, "ground_state": {"method": "r²SCAN+U+rVV10", "program": "dft", "energy_above_hull_meV_per_atom": 46, "magnetic_order": "antiferromagnetic"}, "notes_on_the_results": {"notes": ["In the calculated order, spins are parallel out to 6.52 Å, and opposed in all of the V–V pairs at 6.54 Å and in all at 7.66 Å. The real crystal's pattern can be another.", "It isn't an altermagnet, since a translation takes one spin's atoms to the other's, which makes the two spins' bands the same at every k-point. None of the orders that were searched is one.", "The remaining notes are on the crystal's structure and ground state.", "The crystal's relaxation began in space group P312 with 9 atoms in the primitive cell, and didn't keep that symmetry."]}}